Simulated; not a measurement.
{"formula": "Mg14VSn", "space_group": "Amm2", "property": "relaxed structure and formation energy", "method": {"name": "r²SCAN", "program": "dft", "known_error": "On magnetic metals in our tests, it missed measured formation enthalpies by 0.08 eV per atom and volumes by 2% on average. Its competing phases and elements may have used any of our builds. Put on one zero, their energies agreed within 0.13 meV per atom in nine of ten, but about one magnetic run in fifty ended in another state."}, "notes": ["A learned potential took the relaxation's first steps, and DFT finished it. No distortion of lower symmetry was looked for, except any that an order of spins or orbitals brings, so the crystal may be unstable against one.", "The values with spin–orbit coupling rest on a further run, with no atom moved and the spins started along c. All the others leave it out.", "The hull is built from a list of measured and predicted phases of these elements, in the same method. Most of those were relaxed by a learned potential and then loosely by DFT, which in a few left the potential's cell as it was.", "In our tests the cohesive energies of 22 transition metals missed by 0.4 eV per atom on average, and a compound carries its elements' errors in proportion.", "The states at the Fermi level are averaged over about 0.1 eV.", "A label such as Mg1 counts that element's sites, in the structure's order.", "The formation energy is relative to hcp Mg, bcc V and grey Sn.", "The relaxed crystal is itself among the listed phases, one from the Materials Project.", "r²SCAN puts grey tin, the reference for Sn, about 0.1 eV per atom too far below white tin, the metal (against the real difference in Mehl et al., arXiv:2010.07168). So a metal's formation energy can be about 0.1 eV too high for each Sn atom, as our fit to measured intermetallics also finds, with a wide scatter. That changes its energy above the hull only where elemental Sn is a competing phase.", "r²SCAN can give a metal moments that are too large, or that the real one lacks, and can choose the wrong order."], "structure": {"cell": {"a": 10.244, "b": 6.221, "c": 10.993}, "sites": [["Mg", "2a", 0, 0, 0.0003], ["Mg", "2a", 0, 0, 0.5], ["Mg", "4c", 0.2477, 0, 0.6661], ["Mg", "4c", 0.2523, 0, 0.1628], ["Mg", "4d", 0, 0.2495, 0.2513], ["Mg", "4e", 0.5, 0.2488, 0.2479], ["Mg", "8f", 0.2549, 0.2461, 0.9154], ["V", "2b", 0.5, 0, -0.0006], ["Sn", "2b", 0.5, 0, 0.5019]], "relaxed_in": "r²SCAN", "before_relaxation": {"source": "a calculated one from the Alexandria database", "space_group": "Amm2", "cell": {"a": 10.333, "b": 6.236, "c": 11}, "sites": [["Mg", "2a", 0, 0, 0], ["Mg", "2a", 0, 0, 0.4994], ["Mg", "4c", 0.2475, 0, 0.6663], ["Mg", "4c", 0.2555, 0, 0.1621], ["Mg", "4d", 0, 0.2489, 0.2506], ["Mg", "4e", 0.5, 0.2495, 0.2484], ["Mg", "8f", 0.2563, 0.2448, 0.9159], ["V", "2b", 0.5, 0, 0.0001], ["Sn", "2b", 0.5, 0, 0.5013]]}}, "values": {"formation_energy_eV_per_atom": 0.011, "energy_above_hull_meV_per_atom": 60, "cohesive_energy_eV_per_atom": 1.98, "band_gap_eV": 0.0, "states_at_fermi_level_per_eV_per_atom": 0.36, "unenhanced_sommerfeld_coefficient_mJ_per_K2_per_mol_of_atoms": 0.85, "density_g_per_cm3": 2.42, "volume_Å3_per_atom": 21.89, "magnetic_order": "antiferromagnetic", "kind_of_order_is_decided_in_this_method": true, "net_moment_μB_per_formula_unit": 0.0, "formation_energy_with_spin_orbit_eV_per_atom": 0.011, "band_gap_with_spin_orbit_eV": 0.0, "states_at_fermi_level_with_spin_orbit_per_eV_per_atom": 0.36, "dimensions_of_bonding": 3, "is_polar": true, "nearest_neighbours_Å": {"Mg–Mg": 3.06, "Mg–V": 3.08, "V–Sn": 3.11}, "neighbours": {"Mg1, Mg2 and Mg5": "12 Mg at 3.10 to 3.19 Å [anticuboctahedron]", "Mg3": "11 Mg at 3.11 to 3.18 Å and 1 Sn at 3.15 Å [anticuboctahedron]", "Mg4": "1 V at 3.11 Å and 11 Mg at 3.11 to 3.19 Å [anticuboctahedron]", "Mg6": "8 Mg at 3.10 to 3.15 Å, 2 Sn at 3.12 and 3.19 Å and 2 V at 3.14 and 3.18 Å [anticuboctahedron]", "Mg7": "10 Mg at 3.06 to 3.19 Å, 1 V at 3.08 Å and 1 Sn at 3.12 Å [anticuboctahedron]", "V": "10 Mg at 3.08 to 3.18 Å and 2 Sn at 3.11 Å [anticuboctahedron]", "Sn": "2 V at 3.11 Å and 10 Mg (6 at 3.12, 2 at 3.15 and 2 at 3.19 Å) [anticuboctahedron]"}, "lowest_mixture_of_other_formulas": [{"formula": "Mg", "share_of_atoms": 0.75}, {"formula": "Mg2Sn", "space_group": "Fm-3m", "share_of_atoms": 0.188, "formation_energy_eV_per_atom": -0.26, "structure_is_from": "the Materials Project"}, {"formula": "V", "share_of_atoms": 0.062}], "energy_above_that_mixture_meV_per_atom": 60}, "notes_on_the_results": {"notes": ["Another structure of this formula, one from the Materials Project in space group P-6m2, lies 8 meV per atom above the crystal."]}, "run_times": {"relaxation_and_ground_state": ["The learned potential PET-OMat, first guess at the structure, which DFT may not use (16 atoms): 9 s on 4 vCPUs (AMD EPYC).", "r²SCAN single point, 2 runs (16 atoms): 27 s (108 k-points, light settings) and 31 s (32 k-points, spin-polarised) on 4 vCPUs (Intel Xeon).", "r²SCAN single point, 11 runs (spin-polarised): from 15 s (16 atoms, 108 k-points, light settings) to 8.2 min (32 atoms, 324 k-points) on 16 vCPUs, summing to 16 min.", "r²SCAN relaxation, 3 runs (spin-polarised, 4 steps): from 49 s (16 atoms, 120 k-points) to 9.9 min (32 atoms, 324 k-points) on 16 vCPUs (Intel Xeon), summing to 12 min.", "r²SCAN single point with band energies (32 atoms, 324 k-points, bands at 112 k-points, spin-polarised): 3.1 min on 16 vCPUs (AMD EPYC).", "r²SCAN single point with density of states (32 atoms, 45 k-points, 360-point k-mesh for the density of states, spin-polarised): 3.4 min on 16 vCPUs (Intel Xeon).", "r²SCAN+SOC single point with density of states (32 atoms, 45 k-points, 360-point k-mesh for the density of states): 3.8 min on 16 vCPUs (Intel Xeon).", "Together these used 10 vCPU-hours."]}}